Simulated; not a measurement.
{"series": "Wet etching by HCl, with 3 further water molecules: Ge(OH)₃ bound to a bridge or a halogen", "what_changes": "the group that leaves", "about": "These values are gathered from the members' own records, and the series may have further members that aren't given here. A pair of members is compared in the methods that have both. The methods disagree on it if two put it in opposite orders, each by more than any stated margin, and it's otherwise too close to tell if one is within that margin. Signs are counted likewise. A percentage is null where the mean size is within the margin. Agreement between methods doesn't show that they're right.", "quantities": [{"quantity": "the free-energy barrier at 25 °C, in kJ/mol, as the largest rise from the separate reactants, their complex or an intermediate", "methods_and_checks": ["Each cluster is a free molecule, whose name gives the bond that breaks after a dash, or as atoms 1 and 2 of its SMILES, and one step's rate isn't a film's etch rate. The functionals' values are def2-TZVPD single points by PySCF 2.15.1, in SMD water unless another continuum is named, on B3LYP-D4's structures, which a learned potential proposed, and with B3LYP-D4's vibrations. Any CCSD(T) is Psi4 1.11's DLPNO, with MP2's correction to the basis limit and ωB97M-V's solvation. The separate reactants are the cluster alone, and the etchant with its waters, each at 1 mol/L but for water, which is pure. Every method's barrier is along the path whose top is the lowest found by ωB97M-V, though it may start from a minimum beside that path, and every method's highest free energy is on that same path, which needn't be the lowest by the other methods. These calculations missed their check against measurements. ωB97M-V's barriers are 13 kJ/mol (17%) off on average for molecules in water, and order 49 of 53 clearly different pairs rightly, but its differences are about as far off as the measured ones are large. Against films' etch rates it's 27 kJ/mol (30%) off for Si, Ge and their compounds, and 44 (54%) too low for metals' oxides. It orders only 24 of 35 clear pairs of films rightly, and wrongly makes nitride faster than silica in dilute HF, and Ge slower than Si in H₂O₂.", "The etchant's parts start together, and the cost of bringing them together from a dilute bath is left out."], "members": [{"member": "Ge(OH)₃–OH", "note": "Associative. Its zero leaves out the coming together of Cl⁻ and H₃O⁺ from a dilute bath, whose free energy is +22 kJ/mol by ωB97M-V at 1 mol/L, from three waters round each.", "ωB97M-V": 25.0, "PBE0-D3(BJ)": 25.1, "r²SCAN-D4": 24.7, "LC-ωPBE-D3(BJ)": 31.2, "ωB97M-V in C-PCM": 20.2}, {"member": "Ge(OH)₃–OGe(OH)₃", "note": "Associative. Its zero leaves out the coming together of Cl⁻ and H₃O⁺ from a dilute bath, whose free energy is +22 kJ/mol by ωB97M-V at 1 mol/L, from three waters round each.", "ωB97M-V": 20.6, "PBE0-D3(BJ)": 26.8, "r²SCAN-D4": 24.4, "LC-ωPBE-D3(BJ)": 28.5, "ωB97M-V in C-PCM": 20.2}, {"member": "Ge(OH)₃–OSi(OH)₃", "note": "Associative. Its zero leaves out the coming together of Cl⁻ and H₃O⁺ from a dilute bath, whose free energy is +22 kJ/mol by ωB97M-V at 1 mol/L, from three waters round each.", "ωB97M-V": 23.4, "PBE0-D3(BJ)": 30.0, "r²SCAN-D4": 29.0, "LC-ωPBE-D3(BJ)": 30.4, "ωB97M-V in C-PCM": 16.8}, {"member": "Ge(OH)₃–OGeH₃", "note": "Associative. Its zero leaves out the coming together of Cl⁻ and H₃O⁺ from a dilute bath, whose free energy is +22 kJ/mol by ωB97M-V at 1 mol/L, from three waters round each.", "ωB97M-V": 25.6, "PBE0-D3(BJ)": 31.2, "r²SCAN-D4": 31.5, "LC-ωPBE-D3(BJ)": 32.4}, {"member": "Ge(OH)₃–NHGeH₃", "note": "Associative. Its zero leaves out the coming together of Cl⁻ and H₃O⁺ from a dilute bath, whose free energy is +22 kJ/mol by ωB97M-V at 1 mol/L, from three waters round each.", "ωB97M-V": 39.0, "PBE0-D3(BJ)": 42.4, "r²SCAN-D4": 38.7, "LC-ωPBE-D3(BJ)": 39.2, "ωB97M-V in C-PCM": 43.0}, {"member": "Ge(OH)₃–SGeH₃", "note": "Associative. Its zero leaves out the coming together of Cl⁻ and H₃O⁺ from a dilute bath, whose free energy is +22 kJ/mol by ωB97M-V at 1 mol/L, from three waters round each.", "ωB97M-V": 74.5, "PBE0-D3(BJ)": 73.4, "r²SCAN-D4": 72.2, "LC-ωPBE-D3(BJ)": 74.6, "ωB97M-V in C-PCM": 64.2}, {"member": "Ge(OH)₃–F", "note": "Associative. Its zero leaves out the coming together of Cl⁻ and H₃O⁺ from a dilute bath, whose free energy is +22 kJ/mol by ωB97M-V at 1 mol/L, from three waters round each.", "ωB97M-V": 28.6, "PBE0-D3(BJ)": 30.1, "r²SCAN-D4": 26.5, "LC-ωPBE-D3(BJ)": 31.8, "CCSD(T)": 35.6, "ωB97M-V in C-PCM": 29.1}, {"member": "Ge(OH)₃–Cl", "note": "Associative. Its zero leaves out the coming together of Cl⁻ and H₃O⁺ from a dilute bath, whose free energy is +22 kJ/mol by ωB97M-V at 1 mol/L, from three waters round each.", "ωB97M-V": 25.1, "PBE0-D3(BJ)": 23.7, "r²SCAN-D4": 20.2, "LC-ωPBE-D3(BJ)": 30.2, "ωB97M-V in C-PCM": 20.4}]}, {"quantity": "the path's highest free energy above the separate reactants at 25 °C, in kJ/mol", "methods_and_checks": ["Each cluster is a free molecule, whose name gives the bond that breaks after a dash, or as atoms 1 and 2 of its SMILES, and one step's rate isn't a film's etch rate. The functionals' values are def2-TZVPD single points by PySCF 2.15.1, in SMD water unless another continuum is named, on B3LYP-D4's structures, which a learned potential proposed, and with B3LYP-D4's vibrations. Any CCSD(T) is Psi4 1.11's DLPNO, with MP2's correction to the basis limit and ωB97M-V's solvation. The separate reactants are the cluster alone, and the etchant with its waters, each at 1 mol/L but for water, which is pure. Every method's barrier is along the path whose top is the lowest found by ωB97M-V, though it may start from a minimum beside that path, and every method's highest free energy is on that same path, which needn't be the lowest by the other methods. These calculations missed their check against measurements. ωB97M-V's barriers are 13 kJ/mol (17%) off on average for molecules in water, and order 49 of 53 clearly different pairs rightly, but its differences are about as far off as the measured ones are large. Against films' etch rates it's 27 kJ/mol (30%) off for Si, Ge and their compounds, and 44 (54%) too low for metals' oxides. It orders only 24 of 35 clear pairs of films rightly, and wrongly makes nitride faster than silica in dilute HF, and Ge slower than Si in H₂O₂.", "The etchant's parts start together, and the cost of bringing them together from a dilute bath is left out."], "members": [{"member": "Ge(OH)₃–OH", "ωB97M-V": 25.0, "PBE0-D3(BJ)": 25.1, "r²SCAN-D4": 24.7, "LC-ωPBE-D3(BJ)": 31.2, "ωB97M-V in C-PCM": 20.2}, {"member": "Ge(OH)₃–OGe(OH)₃", "ωB97M-V": 20.6, "PBE0-D3(BJ)": 26.3, "r²SCAN-D4": 24.2, "LC-ωPBE-D3(BJ)": 28.5, "ωB97M-V in C-PCM": 20.2}, {"member": "Ge(OH)₃–OSi(OH)₃", "ωB97M-V": 23.4, "PBE0-D3(BJ)": 27.7, "r²SCAN-D4": 26.9, "LC-ωPBE-D3(BJ)": 30.4, "ωB97M-V in C-PCM": 16.8}, {"member": "Ge(OH)₃–OGeH₃", "ωB97M-V": 25.6, "PBE0-D3(BJ)": 31.2, "r²SCAN-D4": 31.5, "LC-ωPBE-D3(BJ)": 32.4}, {"member": "Ge(OH)₃–NHGeH₃", "ωB97M-V": 5.8, "PBE0-D3(BJ)": 10.3, "r²SCAN-D4": 9.0, "LC-ωPBE-D3(BJ)": 11.1, "ωB97M-V in C-PCM": 9.7}, {"member": "Ge(OH)₃–SGeH₃", "ωB97M-V": 74.5, "PBE0-D3(BJ)": 73.4, "r²SCAN-D4": 72.2, "LC-ωPBE-D3(BJ)": 74.6, "ωB97M-V in C-PCM": 64.2}, {"member": "Ge(OH)₃–F", "ωB97M-V": 28.6, "PBE0-D3(BJ)": 30.1, "r²SCAN-D4": 26.5, "LC-ωPBE-D3(BJ)": 31.8, "CCSD(T)": 35.6, "ωB97M-V in C-PCM": 29.1}, {"member": "Ge(OH)₃–Cl", "ωB97M-V": 25.1, "PBE0-D3(BJ)": 23.7, "r²SCAN-D4": 20.2, "LC-ωPBE-D3(BJ)": 30.2, "ωB97M-V in C-PCM": 20.4}]}, {"quantity": "the free energy of the whole reaction with the neutral reagent, between separate molecules with no explicit water at 25 °C, in kJ/mol", "methods_and_checks": ["Each cluster is a free molecule, whose name gives the bond that breaks after a dash, or as atoms 1 and 2 of its SMILES, and one step's rate isn't a film's etch rate. The functionals' values are def2-TZVPD single points by PySCF 2.15.1, in SMD water unless another continuum is named, on B3LYP-D4's structures, which a learned potential proposed, and with B3LYP-D4's vibrations. Any CCSD(T) is Psi4 1.11's DLPNO, with MP2's correction to the basis limit and ωB97M-V's solvation. The separate reactants are the cluster alone, and the etchant with its waters, each at 1 mol/L but for water, which is pure.", "Against eight measured equilibria, ωB97M-V's net reactions are 28 kJ/mol (109%) too favourable for the four in which HF replaces a borate's OH, and 6 (47%) off on average for the rest.", {"for": ["Ge(OH)₃–F"], "about": "Against the NBS tables (Wagman et al., J. Phys. Chem. Ref. Data 11, Suppl. 2, 1982), ωB97M-V in SMD hydrates a lone HF 14 kJ/mol (43%) too weakly, and a water 4 kJ/mol (16%) too strongly, which by itself makes the side with HF too high."}], "members": [{"member": "Ge(OH)₃–OH", "ωB97M-V": -26.3, "PBE0-D3(BJ)": -31.4, "r²SCAN-D4": -27.3, "LC-ωPBE-D3(BJ)": -24.9, "CCSD(T)": -25.0, "ωB97M-V in C-PCM": -21.9}, {"member": "Ge(OH)₃–OGe(OH)₃", "ωB97M-V": -33.8, "PBE0-D3(BJ)": -38.5, "r²SCAN-D4": -35.3, "LC-ωPBE-D3(BJ)": -31.8, "CCSD(T)": -31.5, "ωB97M-V in C-PCM": -25.5}, {"member": "Ge(OH)₃–OSi(OH)₃", "ωB97M-V": -30.9, "PBE0-D3(BJ)": -35.6, "r²SCAN-D4": -32.8, "LC-ωPBE-D3(BJ)": -28.2, "CCSD(T)": -29.3, "ωB97M-V in C-PCM": -22.0}, {"member": "Ge(OH)₃–OGeH₃", "ωB97M-V": -27.7, "PBE0-D3(BJ)": -33.3, "r²SCAN-D4": -29.8, "LC-ωPBE-D3(BJ)": -25.3, "CCSD(T)": -24.7, "ωB97M-V in C-PCM": -21.4}, {"member": "Ge(OH)₃–NHGeH₃", "ωB97M-V": -40.9, "PBE0-D3(BJ)": -45.2, "r²SCAN-D4": -46.5, "LC-ωPBE-D3(BJ)": -35.7, "CCSD(T)": -37.8, "ωB97M-V in C-PCM": -39.0}, {"member": "Ge(OH)₃–SGeH₃", "ωB97M-V": -24.4, "PBE0-D3(BJ)": -22.6, "r²SCAN-D4": -24.9, "LC-ωPBE-D3(BJ)": -20.9, "CCSD(T)": -21.6, "ωB97M-V in C-PCM": -23.6}, {"member": "Ge(OH)₃–F", "ωB97M-V": -4.4, "PBE0-D3(BJ)": -10.8, "r²SCAN-D4": -3.9, "LC-ωPBE-D3(BJ)": -3.2, "CCSD(T)": -6.5, "ωB97M-V in C-PCM": -2.9}], "agreement": {"margin": 4.0, "all methods": {"on_each_member's_sign": {"agree": 6, "disagree": 0, "too_close_to_tell": 1}, "on_each_pair's_order": {"agree": 11, "disagree": 0, "too_close_to_tell": 10}}, "PBE0-D3(BJ) against ωB97M-V": {"on_each_member's_sign": {"agree": 7, "disagree": 0}, "on_each_pair's_order": {"agree": 16, "disagree": 0, "too_close_to_tell": 5}, "mean_difference": -4.14, "mean_absolute_difference_as_percent_of_the_mean_size": 17.3, "mean_absolute_difference_in_changes_between_members_as_percent_of_their_mean_size": 20.8}, "r²SCAN-D4 against ωB97M-V": {"on_each_member's_sign": {"agree": 6, "disagree": 0, "too_close_to_tell": 1}, "on_each_pair's_order": {"agree": 16, "disagree": 0, "too_close_to_tell": 5}, "mean_difference": -1.73, "mean_absolute_difference_as_percent_of_the_mean_size": 7.0, "mean_absolute_difference_in_changes_between_members_as_percent_of_their_mean_size": 16.9}, "LC-ωPBE-D3(BJ) against ωB97M-V": {"on_each_member's_sign": {"agree": 6, "disagree": 0, "too_close_to_tell": 1}, "on_each_pair's_order": {"agree": 14, "disagree": 0, "too_close_to_tell": 7}, "mean_difference": 2.63, "mean_absolute_difference_as_percent_of_the_mean_size": 9.8, "mean_absolute_difference_in_changes_between_members_as_percent_of_their_mean_size": 12.7}, "CCSD(T) against ωB97M-V": {"on_each_member's_sign": {"agree": 7, "disagree": 0}, "on_each_pair's_order": {"agree": 16, "disagree": 0, "too_close_to_tell": 5}, "mean_difference": 1.71, "mean_absolute_difference_as_percent_of_the_mean_size": 8.6, "mean_absolute_difference_in_changes_between_members_as_percent_of_their_mean_size": 15.2}, "ωB97M-V in C-PCM against ωB97M-V": {"on_each_member's_sign": {"agree": 6, "disagree": 0, "too_close_to_tell": 1}, "on_each_pair's_order": {"agree": 12, "disagree": 0, "too_close_to_tell": 9}, "mean_difference": 4.59, "mean_absolute_difference_as_percent_of_the_mean_size": 17.0, "mean_absolute_difference_in_changes_between_members_as_percent_of_their_mean_size": 31.8}}}]}